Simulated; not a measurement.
{"material": "amorphous N₅₅Si₃₀B₁₅ at 2.854 g/cm³", "nominal_atomic_percent": {"B": 15.0, "N": 55.0, "Si": 30.0}, "how_its_cells_were_made": "Learned potentials (NEPs) cooled 6 melts of about 100 atoms (starting temperature 5000 to 6100 K) at 11 to 200 K/ps, at the stated density. Of several coolings of each, the amorphous one of lowest energy was annealed by the learned potential PET-MAD. The amorphous ones were 6 from the NEP fitted to PBEsol. VASP, in r²SCAN+rVV10 without spin, then relaxed each glass's atoms at 0 K. Springs hindered gas molecules from forming while it was hot. The density is an input. So fast a quench leaves far more dangling bonds than a real film has, and the composition may really crystallise or unmix.", "cell": "Number 6 of 6. One cell's values scatter about the glass's.", "atoms_in_the_cell": {"B": 15, "N": 55, "Si": 30}, "structure": {"method": "A learned potential's quench, last relaxed in r²SCAN+rVV10 by our DFT code.", "cubic_cell_side_angstrom": 10.108, "positions_angstrom": {"B": [[2.07, 4.98, 5.92], [0.82, 0.63, 5.93], [6.74, 7.36, 9.16], [10.08, 8.63, 6.94], [3.39, 3.96, 4.0], [5.47, 6.66, 2.95], [5.06, 8.97, 3.67], [10.06, 7.79, 2.71], [9.32, 8.52, 9.2], [2.03, 7.77, 1.23], [7.48, 8.3, 3.43], [4.67, 9.14, 7.76], [4.69, 6.81, 0.66], [1.04, 6.82, 4.56], [8.8, 9.65, 5.17]], "N": [[9.57, 9.83, 9.74], [1.46, 1.92, 6.23], [5.06, 4.98, 8.5], [7.35, 6.77, 5.29], [9.78, 0.61, 5.06], [5.34, 0.28, 3.55], [7.26, 1.24, 9.46], [0.52, 7.41, 1.4], [1.09, 9.47, 6.59], [3.3, 2.76, 8.22], [3.07, 6.78, 1.05], [8.64, 7.53, 2.96], [7.0, 1.72, 6.79], [7.14, 6.64, 7.93], [4.77, 6.55, 6.4], [4.18, 2.93, 3.27], [2.14, 6.39, 5.41], [0.14, 2.96, 3.27], [6.17, 3.32, 1.26], [7.83, 8.31, 9.59], [3.84, 1.43, 0.75], [2.72, 5.75, 8.54], [8.84, 3.01, 0.68], [2.49, 4.74, 3.19], [3.74, 8.48, 4.21], [4.67, 0.4, 8.22], [0.4, 7.87, 8.24], [7.79, 9.51, 4.18], [0.73, 4.72, 1.56], [4.78, 5.99, 4.03], [6.04, 8.02, 3.19], [9.75, 2.09, 8.26], [3.01, 3.95, 5.45], [10.03, 5.36, 9.34], [7.29, 5.05, 3.4], [9.06, 3.18, 5.78], [5.29, 7.31, 9.55], [5.93, 9.07, 6.86], [4.3, 1.47, 5.76], [2.59, 0.73, 3.37], [0.97, 8.06, 3.79], [3.48, 4.07, 0.61], [6.4, 4.31, 6.1], [7.55, 2.13, 4.07], [1.02, 4.64, 6.91], [8.12, 5.52, 0.76], [8.79, 8.74, 6.36], [1.07, 1.66, 0.89], [2.03, 0.33, 8.97], [3.5, 8.28, 7.86], [10.11, 5.76, 4.27], [7.53, 0.64, 1.7], [7.67, 3.82, 8.44], [2.31, 9.13, 1.65], [5.48, 6.08, 1.63]], "Si": [[7.33, 2.97, 5.61], [7.02, 0.67, 3.35], [0.17, 2.93, 1.54], [1.04, 5.83, 8.18], [5.6, 0.72, 6.8], [7.94, 2.11, 8.18], [6.81, 4.97, 1.79], [4.24, 6.61, 8.09], [3.62, 4.29, 8.98], [8.65, 4.37, 9.69], [6.54, 4.93, 7.75], [3.52, 1.26, 9.12], [0.52, 1.04, 9.43], [3.08, 2.5, 6.47], [1.98, 9.02, 8.0], [2.36, 9.1, 3.41], [5.94, 5.72, 5.26], [7.24, 7.84, 6.63], [2.45, 0.74, 1.59], [9.8, 6.0, 0.83], [8.38, 6.16, 4.03], [3.77, 6.96, 5.08], [7.89, 9.95, 0.15], [0.26, 3.02, 6.88], [2.58, 5.16, 1.52], [9.28, 2.16, 4.42], [4.09, 1.36, 4.03], [0.79, 4.56, 3.35], [7.34, 2.15, 0.84], [4.46, 2.93, 1.5]]}}, "density": {"method": "It's an input.", "g_per_cm3": 2.85}, "pressure": {"method": "The static pressure at that density, in r²SCAN+rVV10 by our DFT code.", "known_error": "It was within 1.5 GPa of VASP's in 19 films. It depends on the quench, and isn't a prediction of a deposited film's stress.", "gpa": -4.6}, "thermal_conductivity": {"method": "Calculated by the harmonic theory of Allen and Feldman, in r²SCAN+rVV10 without spin, by our plane-wave PAW DFT code. That relaxed the cell's atoms again at its volume, to 0.003 eV/Å, and found its force constants by perturbation theory, at 500 eV and the k-point (¼, ¼, ¼). They were interpolated to 4×4×4 wavevectors, with the long-ranged forces of the Born charges. A mode's diffusivity sums its couplings to the others by the heat flux, and we gave that sum's delta function a Gaussian's standard deviation of 2.1 meV, which is four spacings of the lower half of the modes. The modes have Bose–Einstein statistics, and the structure is frozen at every temperature. Anharmonicity, the long free paths of sound waves, any electrons' heat and a film's interfaces are left out.", "known_error": "It failed its check, and can read far too low. For 17 films of silicon nitride, silicon and carbon at room temperature, it gave a median 0.7 of the measured value, and 0.4 to 1.0 for eight in ten. It told them apart no better than one constant does. Hydrogenated silicon came out at a third of the measured value, and a bulk diamond-like carbon at under a tenth. Three carbon films read 0.8 to 1.5 at room temperature, and 0.4 to 0.9 at 100 K.", "cautions": ["Some of these results are doubtful; see the notes after them."], "at_300_k_w_per_m_k": 1.41, "along_x_y_and_z_at_300_k_w_per_m_k": [1.52, 1.37, 1.36], "by_temperature_w_per_m_k": {"100 K": 0.479, "150 K": 0.799, "200 K": 1.06, "250 K": 1.26, "300 K": 1.41, "400 K": 1.63, "500 K": 1.77, "600 K": 1.85}, "notes_on_the_results": {"cautions": ["In this cell, halving or doubling the Gaussian changes the value at 100 K by 22%."]}}, "dielectric_response": {"method": "Perturbation theory in r²SCAN+rVV10 by our DFT code, on a shifted 2×2×2 mesh, with the ions' part from the harmonic modes at Γ. One soft mode can dominate that part in a cell.", "known_error": "These weren't checked against measurements, and defect levels in a quenched cell's gap can inflate them. In 16 cells the electronic constant was a median 7% above that of a method in VASP, and the static one 11%.", "electronic_dielectric_constant": 4.19, "static_dielectric_constant": 8.42, "mean_born_charges_e": {"B": 2.18, "N": -2.4, "Si": 3.31}}, "run_times": ["r²SCAN+rVV10 relaxation, perturbation theory with a field and Allen–Feldman sums in our DFT code (100 atoms): 516 s on 16 vCPUs (AMD EPYC)."]}